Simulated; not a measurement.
{"formula": "Y2Rh4Pt2B", "space_group": "I4/mmm", "property": "Bader charges", "method": {"name": "r²SCAN, with Bader's analysis of the density", "program": "our DFT code", "known_error": "In our tests on over 100 crystals, our DFT code's and VASP's mean charges of an element differed by 0.01 e in the median, and by about 0.3 e at most, in perchlorates, where our DFT code's match a calculation with all the electrons."}, "notes": ["A Bader charge is not an oxidation state: in a salt it's usually smaller, and in an alloy it also counts how the atoms share the space.", "Our own script averages the atoms' charges, and gives any maximum of the density on a bond between two like atoms of a non-metal or metalloid to those atoms.", "Electrons between the atoms, as in an electride, count as an atom's unless the density has a maximum there.", "The values leave out spin–orbit coupling."], "values": {"mean_charges_e": {"Y": 1.74, "Rh": -0.48, "Pt": -0.88, "B": 0.2}, "mean_basin_volumes_Å3": {"Y": 12.7, "Rh": 17.1, "Pt": 19.6, "B": 6.0}}, "structure": {"cell": {"a": 5.847, "c": 8.137}, "sites": [["Y", "4d", 0, 0.5, 0.25], ["Rh", "8h", 0.2553, 0.2553, 0], ["Pt", "4e", 0, 0, 0.2603], ["B", "2a", 0, 0, 0]], "relaxed_in": "r²SCAN", "starting_structure": "a calculated one from the Alexandria database"}, "ground_state": {"method": "r²SCAN", "program": "our DFT code", "energy_above_hull_meV_per_atom": 0, "magnetic_order": "none"}, "run_times": {"this_property": ["Our DFT code, r²SCAN single point with Bader charges (9 atoms, 600 k-points): 16 s on 4 vCPUs (AMD EPYC)."]}}